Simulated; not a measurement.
{"formula": "V3ZnC", "space_group": "Cmcm", "property": "plasma frequency and Fermi velocity", "method": {"name": "r²SCAN", "program": "The DFT code and BoltzTraP2 26.3.1", "known_error": "In our tests on 28 metals, its plasma frequencies missed the measured ones by 13% in the median and were mostly too high, most of all in the magnets Fe and FeSn, at 1.7 and 2.6 times the measured."}, "notes": ["BoltzTraP2 interpolated the bands from 14186 irreducible k-points. The sums over the Fermi surface are at 300 K, without spin–orbit coupling, averaged over magnetic domains. The plasma frequency is Drude's, unscreened. All electrons are taken to have one mean free path λ, which isn't calculated. Correlations that make electrons heavier are left out.", "These are the figures of the magnetic order that is given, and can change much with that order."], "caution": "The crystal's structure or ground state is in some doubt; see the notes after the results.", "values": {"plasma_frequency_eV": 2.3, "rms_fermi_velocity_1e5_m_per_s": 1.92, "resistivity_times_mean_free_path_1e-16_ohm_m2": 19.3, "lowest_plasma_frequency_eV": 1.51, "highest_plasma_frequency_eV": 3.13, "resistivity_times_mean_free_path_along_best_axis_1e-16_ohm_m2": 11.2, "resistivity_times_mean_free_path_along_worst_axis_1e-16_ohm_m2": 45.8}, "structure": {"cell": {"a": 2.883, "b": 10.168, "c": 8.144}, "sites": [["V", "4c", 0, 0.0353, 0.25], ["V", "8f", 0, 0.369, 0.0301], ["Zn", "4c", 0, 0.7512, 0.25], ["C", "4a", 0, 0, 0]], "relaxed_in": "r²SCAN", "starting_structure": "a calculated one from the Alexandria database"}, "ground_state": {"method": "r²SCAN", "program": "dft", "energy_above_hull_meV_per_atom": 60, "magnetic_order": "antiferromagnetic", "kind_of_order_is_decided_in_this_method": false}, "notes_on_the_results": {"notes": ["The plasma frequency is 3.13 eV along a, 1.96 along c and 1.51 along b, with a root mean square of 2.30. On their own k-mesh, these sums have 0.66 states per eV and atom at the Fermi level.", "The resistivity times λ is 11.2 × 10⁻¹⁶ Ω m² along a, 22.3 along c and 45.8 along b, with a harmonic mean of 19.3.", "The remaining notes are on the crystal's structure and ground state.", "The magnetic order is undecided, since the lowest states are too close to rank with confidence. DFT often gives a metal weak moments that the real one lacks, so this one's may not be real."]}, "run_times": {"this_property": ["r²SCAN single point with band energies, 49 runs (20 atoms, 400 k-points, spin-polarised): from 58 s (bands at 105 k-points) to 2.1 min (bands at 545 k-points) on 16 vCPUs (AMD EPYC), summing to 74 min.", "BoltzTraP2, band interpolation and Boltzmann transport, 4 runs (20 atoms, 22 bands): from 5 s (105 irreducible k-points) to 27 s (1,859 irreducible k-points) on 4 vCPUs (AMD EPYC), summing to 46 s.", "BoltzTraP2, band interpolation and Boltzmann transport, 2 runs (20 atoms, 22 bands): 79 s (5,162 irreducible k-points) and 18 min (14,186 irreducible k-points) on 32 vCPUs (AMD EPYC).", "Together these used 30 vCPU-hours."]}}